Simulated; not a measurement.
{"formula": "Sc2PtAg", "space_group": "Fm-3m", "property": "optical response and colour of a metal", "method": {"name": "r²SCAN", "program": "dft", "known_error": "In our tests on 21 metals, its reflectance near 633 nm missed the measured one by 4 percentage points in the median, but by 19 to 28 in copper, TiN and AuAl₂, and in an earlier test by 38 in VN."}, "notes": ["The spectrum is that of independent particles, without local fields or spin–orbit coupling. The free electrons' damping isn't calculated, but taken as 0.1 eV. The transitions between bands are smeared by 0.1 eV, and their lifetimes, which would smooth peaks and dips, are left out.", "A reflectance is a flat surface's at normal incidence, and the colour is that of its mirror reflection in daylight. They and ε are means over polarisations. The film is free-standing and has that mean ε, and the sunlight is AM1.5G. The sphere is far smaller than the wavelength, and a value for a range is a mean over photon energy. The dip is the lowest clear local minimum from 390 to 750 nm, and its place is only rough.", "r²SCAN puts the filled d bands of Ag too high, so any transitions from them begin too low, in a true metal by some tenths of an eV.", "The lowest plasmon is taken as the first energy at which ε₁ rises through zero with an ε₂ under 2, or under 5 if that zero is sharp. The strongest peak of energy loss can lie far higher. Over 8 eV ε₁ often grazes zero, so the plasmon can be many eV wide, and another zero could have counted. Its energy hasn't been tested against measurement."], "values": {"unscreened_plasma_energy_of_free_electrons_eV": 5.26, "lowest_plasmon_eV": 11.94, "interband_onset_eV": null, "reflectance_percent": {"450 nm": 23, "550 nm": 35, "633 nm": 44, "650 nm": 47}, "permittivity_at_633_nm": {"ε1": -2.3, "ε2": 5.9}, "dip_in_reflectance": {"wavelength_nm": 470, "reflectance_percent": 22}, "interband_ε2": {"0.5 eV": 86, "0.75 eV": 43, "1 eV": 16, "1.25 eV": 8.3, "1.5 eV": 5.8, "2 eV": 5.6, "3 eV": 6.1, "5 eV": 9.3}, "plasmonic_quality_−ε1/ε2_at_633_nm": 0.39, "colour_CIELAB": {"L*": 66, "a*": 7, "b*": 17, "C*": 18}, "sunlight_absorbed_by_an_opaque_piece_percent": 41, "daylight_through_a_10_nm_film_percent": 58, "absorption_of_a_small_sphere_in_water_um2_per_um3": {"400 to 700 nm": 26, "700 to 1350 nm": 8.5}, "mean_interband_ε2_from_800_to_2500_nm": 29}, "structure": {"cell": {"a": 6.674}, "sites": [["Sc", "8c", 0.25, 0.25, 0.25], ["Pt", "4a", 0, 0, 0], ["Ag", "4b", 0.5, 0.5, 0.5]], "relaxed_in": "r²SCAN", "starting_structure": "a calculated one from the Alexandria database"}, "ground_state": {"method": "r²SCAN", "program": "dft", "energy_above_hull_meV_per_atom": 16, "magnetic_order": "none"}, "notes_on_the_results": {"notes": ["The mean ε₁ first rises through zero at 2.32 eV, but with an ε₂ of 5.2 that is too damped to count as a plasmon. The lowest zero that is sharp, or has little loss, is the plasmon at 11.94 eV.", "Up to 8 eV, the mean ε₂ of the transitions between bands has local peaks of 90 at 0.5 eV, 10 at 3.9 eV, 13 at 5.2 eV and 11 at 6.4 eV. It is already over 1 at 0.3 eV, the lowest energy that is looked at, so no onset is given. A clear window, in which it stays under 1 just above the plasmon, is looked for only where the plasmon lies under 5 eV.", "Between 0.5 and 5 eV, a small sphere of it in water absorbs with its most prominent peak at 1.88 eV, where its cross-section for each volume is 36 μm² per μm³ and ε is −3.3 + 5.6i. The sphere's plasmon needs ε₁ near −3.5 and a small ε₂."]}, "run_times": {"this_property": ["r²SCAN single point with independent-particle optics (4 atoms, 9×9×9 k-mesh, 69 bands, k·p interpolation between the k-points): 22 s on 4 vCPUs (AMD EPYC)."]}}